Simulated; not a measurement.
{"formula": "NbFeSb", "space_group": "F-43m", "property": "vacancy", "of": {"defect": "Fe vacancy", "charge": 0}, "method": {"name": "r²SCAN supercell, relaxed in a fixed cell", "program": "dft", "known_error": "In 25 pure metals the vacancy's energy was 0.3 eV from the measured one on average and up to 1.1 eV off, and five vacancies other than O's in compounds with a gap were 0.2 to 1.1 eV too low; no alloy or metallic compound was checked, and of magnetic compounds only two oxides, whose O vacancies were 0.3 and 0.9 eV too high."}, "notes": ["It is in a supercell of 60 atoms that repeats every 11.1 Å.", "In the compound the chemical potential of Fe is at most its element's, and wherever it is lower, the vacancy costs less by as much.", "This functional tends to spread electrons that may really be localised, with a distortion and a deep level, and no starting structure was made to localise a single one.", "Only the neutral defect was calculated, though in a crystal with a gap a charged one may cost less.", "The values leave out spin–orbit coupling."], "caution": "Some of these results are doubtful; see the notes after them.", "structure": {"cell": {"a": 5.925}, "sites": [["Nb", "4a", 0, 0, 0], ["Fe", "4c", 0.25, 0.25, 0.25], ["Sb", "4b", 0.5, 0.5, 0.5]], "relaxed_in": "r²SCAN", "starting_structure": "a calculated one from the Materials Project"}, "values": {"formation_energy_with_its_atom_put_in_its_element_eV": 2.46, "the_same_with_no_atom_moved_eV": 2.52, "element_as": "ferromagnetic bcc Fe (space group Im-3m)", "change_of_net_moment_muB": null}, "ground_state": {"method": "r²SCAN", "program": "dft", "energy_above_hull_meV_per_atom": 0, "magnetic_order": "none"}, "notes_on_the_results": {"notes": ["Relaxing moves the nearest atoms: 4 Nb by 0.07 Å inwards; 4 Sb by 0.01 Å inwards.", "It has no moment. A state with 1.3 μB lies 0.02 eV lower in this cell. It was set aside, since it lies higher once each has its estimated correction for band filling. That estimate is rough for such a vacancy, so its moment is unsure. The crystal's gap in r²SCAN is 0.74 eV, and the vacancy leaves 2.0 electrons in the conduction band or near it. Electrons or holes crowd the band of so small a cell, and an estimate of that, 0.17 eV, has been taken off the energy. Even so, the vacancy's energy can lie 0.5 eV from a lone one's.", "A learned potential (PET-OMat) gave DFT its first guess, and found no other low minimum by pushing the atoms around this vacancy. Two further starting structures for DFT had a new bond between two of the vacancy's anions, or one anion moved into the empty site. Those gave no clearly lower form.", "The remaining notes are on the crystal's structure and ground state.", "Without spin–orbit coupling, a narrow gap in r²SCAN of a compound of Sb, Te, Hg or Tl can be too wide as well as too narrow."]}, "run_times": {"this_property": ["The learned potential PET-OMat, relaxations of a supercell with a vacancy (59 atoms, 1 defect position): 37 s on 16 vCPUs (AMD EPYC).", "r²SCAN relaxation in a fixed cell, 7 runs (2×2×2 k-mesh): from 17 s (60 atoms, 4 steps) to 1.9 min (59 atoms, spin-polarised, 4 steps) on 16 vCPUs (AMD EPYC), summing to 7.4 min.", "r²SCAN single point, 7 runs (59 atoms): from 31 s to 88 s (both of those: 2×2×2 k-mesh, spin-polarised) on 16 vCPUs (AMD EPYC), summing to 6.9 min.", "r²SCAN single point, 3 runs: from 5 s (3 atoms, 160 k-points) to 28 s (59 atoms, 2×2×2 k-mesh) on 4 vCPUs (AMD EPYC), summing to 43 s.", "Together these used 4.0 vCPU-hours.", "Its runs, timed or not, include those on the perfect crystal, but not any shared ones behind its element's energy."]}}